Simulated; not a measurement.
{"formula": "TaCo5Ga4", "space_group": "P4/mmm", "property": "orbital make-up of the electronic states", "method": {"name": "r²SCAN, with Löwdin's projections of the states", "program": "our DFT code", "known_error": "In our tests on 61 crystals, our DFT code and VASP agreed within 0.05 eV on a centre and 1 point on a share nine times in ten, but another choice of orbitals often changes a share by 10 to 60% of itself, and typically moves a centre by 0.1 eV, or by 0.3 for an early metal's d and 0.7 for a metal's p."}, "notes": ["Our DFT code projects the states on free atoms' orbitals, made orthogonal by Löwdin's method, and our own script averages over energy, so counts and shares are approximate.", "A shell's centre is the mean energy of the middle 80% of its filled states, over all its element's atoms, and its marks are the means around their 10% and 90% points. Its count includes its share of the bonds, so a formally empty shell has one too.", "Energies are from the Fermi level, and states are counted down to −12 eV, or −17 for Ta 5d, Ga 4s and Ga 4p. A shell may have gaps between its marks, so its centre is a mean and needn't be a level. Weight in a distant band can pull a mark far out, and the centre too.", "Densities of states are of both spins, and are converged to about 5%, except beside narrow peaks and in dips. Those at the Fermi level are averaged over about 0.1 eV, so beside a steep edge they take in its tail.", "The rest of the states lies in shells that aren't named, such as most elements' outer s, or in no orbital, as between the atoms. Most metals' empty p shells aren't projected on, so their neighbours' counts and shares take in part of that weight.", "These states are calculated without spin–orbit coupling, which would split Ta 5d.", "The remaining notes are on the crystal's structure and ground state.", "r²SCAN puts the magnetic metals Cr, Fe and Co too low in energy beside many of their compounds, so one that has been made can seem unstable, most of all where that element is among its competing phases.", "r²SCAN can give a metal moments that are too large, or that the real one lacks, and can choose the wrong order."], "caution": "The crystal's structure or ground state is in some doubt; see the notes after the results.", "values": {"filled_shells": {"Ta 5d": {"electrons_per_atom": 4.1, "centre_eV": -2.81, "lower_mark_eV": -5.0, "upper_mark_eV": -0.6}, "Co 3d": {"electrons_per_atom": 7.9, "centre_eV": -2.06, "lower_mark_eV": -4.0, "upper_mark_eV": -0.8}, "Ga 4s": {"electrons_per_atom": 1.1, "centre_eV": -7.73, "lower_mark_eV": -10.8, "upper_mark_eV": -4.1}, "Ga 4p": {"electrons_per_atom": 2.4, "centre_eV": -4.53, "lower_mark_eV": -9.0, "upper_mark_eV": -1.4}}, "states_at_the_fermi_level_per_eV_per_atom": 0.33, "mean_states_per_eV_per_atom_in_ranges_from_the_fermi_level": {"−1.5 to 0 eV": 1.12, "−0.3 to 0 eV": 0.41, "0 to 0.3 eV": 0.28, "0 to 1.5 eV": 0.53}, "shares_at_the_fermi_level_percent": {"Co 3d": 62, "Ta 5d": 16, "Ga 4p": 14, "Ga 4s": 1, "the rest": 8}, "states_at_the_fermi_level_per_eV_per_atom_of_its_element": {"Ta 5d": 0.51, "Co 3d": 0.4, "Ga 4s": 0.012, "Ga 4p": 0.11}}, "structure": {"cell": {"a": 2.885, "c": 14.761}, "sites": [["Ta", "1a", 0, 0, 0], ["Co", "1d", 0.5, 0.5, 0.5], ["Co", "2h", 0.5, 0.5, 0.1139], ["Co", "2h", 0.5, 0.5, 0.3096], ["Ga", "2g", 0, 0, 0.211], ["Ga", "2g", 0, 0, 0.4039]], "relaxed_in": "r²SCAN", "starting_structure": "a guess, made by putting other elements into a known structure and scaling its cell"}, "ground_state": {"method": "r²SCAN", "program": "our DFT code", "energy_above_hull_meV_per_atom": 64, "magnetic_order": "antiferromagnetic"}, "notes_on_the_results": {"notes": ["Within 1.5 eV of the Fermi level the density of states, per eV and atom and averaged over about 0.1 eV, is highest (1.78) at −1.40 eV. Within 1.5 eV of the Fermi level it is lowest (0.26) at +0.20 eV.", "The remaining notes are on the crystal's structure and ground state.", "In its magnetic order, a distortion strains the crystal by up to 2.2%, which is averaged out in the structure that is given."]}, "run_times": {"this_property": ["Our DFT code, r²SCAN single point with density of states (20 atoms, 588 k-points, 3,168-point k-mesh for the density of states, spin-polarised): 9.8 min on 16 vCPUs (Intel Xeon)."]}}